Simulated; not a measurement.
{"formula": "In3SCl7", "space_group": "P3m1", "property": "Bader charges", "method": {"name": "r²SCAN+rVV10, with Bader's analysis of the density", "program": "our DFT code", "known_error": "In our tests on over 100 crystals, our DFT code's and VASP's mean charges of an element differed by 0.01 e in the median, and by about 0.3 e at most, in perchlorates, where our DFT code's match a calculation with all the electrons."}, "notes": ["A Bader charge is not an oxidation state: in a salt it's usually smaller, and in an alloy it also counts how the atoms share the space.", "Our own script averages the atoms' charges, and gives any maximum of the density on a bond between two like atoms of a non-metal or metalloid to those atoms.", "The remaining notes are on the crystal's structure and ground state.", "The gap of a halide in r²SCAN+rVV10 is typically 25 to 35% too narrow, by our tests."], "values": {"mean_charges_e": {"In": 1.66, "S": -0.84, "Cl": -0.59}, "mean_basin_volumes_Å3": {"In": 14.0, "S": 28.6, "Cl": 29.9}}, "structure": {"cell": {"a": 7.41, "c": 5.912}, "sites": [["In", "3d", 0.159, 0.841, 0], ["S", "1a", 0, 0, 0.2445], ["Cl", "1b", "1/3", "2/3", 0.7498], ["Cl", "3d", 0.4949, 0.5051, 0.2246], ["Cl", "3d", 0.8366, 0.1634, 0.7444]], "relaxed_in": "r²SCAN+rVV10", "starting_structure": "a calculated one, made by putting other elements into a structure from the Materials Project or the Crystallography Open Database and relaxing it with the learned potential PET-OMat"}, "ground_state": {"method": "r²SCAN+rVV10", "program": "our DFT code", "energy_above_hull_meV_per_atom": 17, "magnetic_order": "none"}, "run_times": {"this_property": ["Our DFT code, r²SCAN+rVV10 single point with Bader charges (11 atoms, 175 k-points): 38 s on 4 vCPUs (Intel Xeon)."]}}